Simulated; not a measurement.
{"formula": "C8H18MnN16O6", "space_group": "P-1", "property": "band gap", "method": {"name": "HSE06, without phonons or spin–orbit coupling", "program": "dft", "known_error": "In our tests on eight chalcogenides of divalent manganese, HSE06 missed the measured gap by 0.3 eV on average, and was about 1 eV too narrow in the one oxide."}, "notes": ["The least direct gap is taken within one spin.", "Excitations within a partly filled d shell can absorb light far below this gap.", "Coordinates of k are in the reciprocal axes of the conventional cell.", "The remaining notes are on the crystal's structure and ground state.", "r²SCAN+rVV10 can choose the wrong magnetic order, or give one to a crystal that really has none."], "caution": "The crystal's structure or ground state is in some doubt; see the notes after the results.", "values": {"band_gap_eV": 3.24, "gap_type": "between opposite spins", "valence_top_at": "zone-boundary point k = (0, 0.5, 0.5)", "conduction_bottom_at": "zone-boundary point k = (0.5, 0.5, 0.5)", "least_direct_gap_eV": 3.27, "least_direct_gap_at": "zone-boundary point k = (0.5, 0.5, 0)"}, "structure": {"cell": {"a": 6.159, "b": 6.675, "c": 12.06, "alpha": 84.2, "beta": 89.96, "gamma": 66.97}, "sites": [["Mn", "1a", 0, 0, 0], ["C", "2i", 0.281, 0.189, 0.6988], ["C", "2i", 0.3907, 0.7367, 0.5571], ["C", "2i", 0.432, 0.2476, 0.5165], ["C", "2i", 0.4625, 0.2058, 0.628], ["O", "2i", 0.0245, 0.7168, 0.9176], ["O", "2i", 0.3525, 0.3903, 0.1187], ["O", "2i", 0.373, 0.8023, 0.045], ["N", "2i", 0.0428, 0.8209, 0.244], ["N", "2i", 0.0642, 0.728, 0.6221], ["N", "2i", 0.0637, 0.2115, 0.6649], ["N", "2i", 0.1032, 0.1384, 0.8425], ["N", "2i", 0.1722, 0.7541, 0.5293], ["N", "2i", 0.2127, 0.6957, 0.7045], ["N", "2i", 0.3082, 0.1434, 0.8098], ["N", "2i", 0.4168, 0.6997, 0.6682], ["H", "2i", 0.0988, 0.7018, 0.8451], ["H", "2i", 0.107, 0.3303, 0.0899], ["H", "2i", 0.0826, 0.7697, 0.4504], ["H", "2i", 0.2673, 0.2718, 0.4738], ["H", "2i", 0.334, 0.5422, 0.0997], ["H", "2i", 0.4083, 0.3531, 0.1972], ["H", "2i", 0.3725, 0.8196, 0.3288], ["H", "2i", 0.4754, 0.8358, 0.0972], ["H", "2i", 0.4707, 0.744, 0.9813]], "relaxed_in": "r²SCAN+rVV10", "starting_structure": "a measured one from the Crystallography Open Database"}, "ground_state": {"method": "r²SCAN+rVV10", "program": "dft", "energy_above_hull_meV_per_atom": 234, "band_gap_eV": 1.5, "magnetic_order": "ferromagnetic", "kind_of_order_is_decided_in_this_method": false}, "notes_on_the_results": {"notes": ["The valence top is in the majority spin, and the conduction bottom in the other.", "The remaining notes are on the crystal's structure and ground state.", "Its volume ends 6% smaller than in the measured structure from which it began. The calculation leaves out thermal and zero-point expansion.", "The magnetic order is undecided, since the lowest states are too close to rank with confidence."]}, "run_times": {"this_property": ["HSE06 single point with band energies (49 atoms, 18 k-points, bands at 7 k-points, spin-polarised): 62 s on 16 vCPUs (AMD EPYC)."]}}